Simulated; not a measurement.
{"material": "amorphous In₆₁Zn₃₀Sn₉ oxide", "family": "amorphous oxide semiconductors", "design": {"base": "In", "second": "Sn", "second_percent": 9, "third": "Zn", "third_percent": 30, "fourth": null, "fourth_percent": 0}, "nominal_atomic_percent": {"In": 25.47, "O": 58.25, "Sn": 3.76, "Zn": 12.53}, "method": "One cell of this glass, which learned potentials quenched from the melt and DFT then relaxed. One cell's values scatter about the glass's. Springs kept the hot anions from pairing. So fast a quench leaves more disorder than a real glass has, and the composition may really crystallise or unmix. VASP then calculated the cells in r²SCAN+rVV10 at one k-point, without spin. A cell counts as relaxed if no force is over 0.15 eV/Å. A learned potential proposes how the ions follow a strain or a field, and directions in which it slides are pinned. That can leave one cell's modulus a fifth too high. The moduli are Voigt's averages, an upper bound. Neighbours are counted within 1.32 times the cation's usual distance to its three nearest anions, and their means are over the cations. The mean bond length averages each kind of bond's median. The formation energy is from the elements' crystals and molecules, whose runs had their own cutoff and k-meshes, with no correction. The electrons' responses are plain r²SCAN's. ε∞ is from our DFT code, by perturbation theory on a 3×3×3 mesh, with the cells as VASP had relaxed them. The ions' part of κ is VASP's, with Born charges from a finite field at one k-point. The spectrum is VASP's, of independent electrons on a 3×3×3 mesh, with the empty bands raised by HSE06's shift. Tauc's line is fitted where α is 30,000 to 200,000 per cm, and no gap is given where it ends well below the cells' lowest transitions. The index is at 633 nm, from our DFT code's ε∞, with that spectrum's dispersion.", "check_against_measurements": {"summary": "Against measurements on dense films and bulk glasses of oxides and oxynitrides, this method's mean error, and its root-mean-square error in a change, were: density 1% low and 5% (45 cases); Young's modulus 18% low and 21% (29 cases); index 1% high and 3% (34 cases); dielectric constant κ 3% low and 37% (76 cases); Tauc gap 13% low and 23% (31 cases, and 1 with no value). Over amorphous materials of all sorts, they were 1% high and 2% for 50 bond lengths, and 1% high and 13% for 53 coordination numbers. No formation energy or thermal conductivity was compared. Those cases had ε∞ from VASP's finite field at one k-point, so the index and κ with our DFT code's ε∞ haven't been compared with measurements.", "properties": {"density": {"bar": "met", "least_change_taken_as_resolved": "12%"}, "Young's modulus": {"bar": "missed, with an error in a change of 21% (23% among films), against a bar of 11% and 64% for predicting no change", "least_change_taken_as_resolved": "26%"}, "refractive index": {"bar": "missed, with an error in a change of 4.1% among films, against a bar of 3.5% and 19% for predicting no change", "least_change_taken_as_resolved": "7%"}, "dielectric constant κ": {"bar": "missed, with an error in a change of 37% (45% among films), against a bar of 15% and 90% for predicting no change", "least_change_taken_as_resolved": "57%"}, "mean bond length": {"bar": "missed, with an error in a change of 2.7% among films, against a bar of 2% and 22% for predicting no change", "least_change_taken_as_resolved": "4%"}, "mean coordination number": {"bar": "missed, with an error in a change of 13% (15% among films), against a bar of 10% and 69% for predicting no change", "least_change_taken_as_resolved": "17%"}}}, "atoms_in_the_cell": {"In": 26, "O": 60, "Sn": 4, "Zn": 13}, "density_g_per_cm3": 6.709, "youngs_modulus_gpa": 111.513, "mean_coordination": 5.279, "mean_bond_length_angstrom": 2.117, "formation_energy_ev_per_atom": -1.73, "static_dielectric_constant": 18.219, "refractive_index": 2.232, "bulk_modulus_gpa": 119.509, "shear_modulus_gpa": 41.47, "electronic_dielectric_constant": 4.578, "hse06_gap_between_levels_at_gamma_ev": 2.027, "failures": [], "structure_from_the_learned_potential": {"cubic_cell_side_angstrom": 10.947, "positions_angstrom": {"In": [[9.118, 3.66, 3.708], [5.365, 0.575, 6.597], [5.052, 5.55, 6.599], [1.441, 1.487, 1.496], [3.58, 8.433, 7.251], [6.783, 7.295, 8.974], [1.641, 10.861, 6.544], [1.132, 4.916, 4.446], [8.546, 10.028, 0.509], [0.951, 9.427, 9.66], [9.749, 1.12, 6.559], [0.437, 6.285, 7.822], [3.902, 7.026, 3.778], [3.87, 3.99, 0.836], [7.863, 1.13, 9.106], [9.586, 7.187, 10.556], [7.071, 4.288, 0.766], [4.25, 2.879, 3.799], [3.621, 6.662, 9.96], [9.349, 7.016, 2.716], [9.285, 9.121, 7.699], [6.998, 1.057, 3.606], [6.116, 8.085, 1.537], [3.921, 10.506, 3.674], [5.47, 3.509, 8.969], [6.474, 5.374, 3.522]], "O": [[2.825, 2.844, 2.195], [1.421, 0.481, 10.527], [2.299, 9.023, 5.632], [9.381, 0.786, 10.507], [10.061, 5.694, 4.274], [8.132, 7.993, 1.236], [5.276, 9.702, 7.686], [2.012, 6.447, 3.305], [10.27, 7.729, 6.258], [8.165, 5.223, 2.247], [8.5, 2.008, 5.068], [4.713, 5.028, 4.615], [6.746, 0.072, 10.647], [5.813, 10.326, 4.883], [10.639, 7.905, 8.902], [10.596, 8.612, 3.272], [10.665, 0.6, 2.298], [7.589, 7.69, 6.948], [10.657, 10.617, 5.234], [7.952, 5.869, 10.018], [2.398, 5.343, 0.243], [4.413, 8.843, 2.542], [10.88, 10.615, 8.001], [5.741, 2.152, 5.076], [3.506, 1.376, 7.386], [5.217, 6.41, 2.244], [6.799, 4.605, 7.631], [7.69, 4.657, 5.064], [10.512, 9.13, 0.353], [0.094, 2.813, 0.476], [2.319, 7.152, 8.353], [8.032, 2.526, 2.241], [4.763, 7.525, 5.606], [8.158, 10.866, 7.335], [2.545, 10.075, 8.392], [9.426, 2.503, 8.265], [6.361, 1.93, 7.837], [1.735, 2.594, 8.92], [4.1, 10.704, 10.591], [8.17, 8.763, 9.561], [2.764, 0.762, 4.795], [5.223, 5.005, 10.511], [10.678, 6.259, 1.179], [4.93, 6.863, 8.222], [2.281, 10.525, 2.176], [7.623, 7.311, 4.228], [2.284, 8.104, 0.118], [5.531, 3.766, 2.188], [0.187, 3.24, 3.574], [7.501, 3.194, 10.023], [10.505, 5.158, 9.515], [9.486, 5.309, 7.17], [0.797, 1.907, 6.367], [1.332, 4.952, 6.548], [3.935, 4.18, 7.688], [4.331, 2.329, 10.384], [5.352, 8.076, 10.535], [8.021, 10.462, 2.61], [5.101, 1.002, 2.586], [2.602, 3.399, 4.989]], "Sn": [[2.29, 3.197, 7.041], [8.728, 4.382, 8.755], [3.009, 0.99, 9.357], [8.737, 6.418, 5.73]], "Zn": [[6.464, 8.614, 5.56], [7.119, 3.089, 6.197], [0.49, 8.653, 5.011], [9.64, 10.461, 3.635], [10.944, 1.801, 9.599], [0.55, 9.684, 1.916], [5.29, 0.994, 0.685], [1.58, 6.831, 1.43], [9.491, 1.824, 1.238], [5.557, 9.842, 9.577], [1.235, 1.883, 4.403], [0.517, 4.614, 0.146], [3.323, 9.487, 0.903]]}}, "structure_relaxed_by_dft": {"cubic_cell_side_angstrom": 10.926, "positions_angstrom": {"In": [[9.098, 3.654, 3.702], [5.358, 0.572, 6.583], [5.059, 5.541, 6.581], [1.44, 1.482, 1.492], [3.586, 8.417, 7.233], [6.769, 7.283, 8.955], [1.631, 10.835, 6.523], [1.136, 4.906, 4.426], [8.534, 10.005, 0.511], [0.96, 9.397, 9.64], [9.729, 1.128, 6.544], [0.437, 6.273, 7.809], [3.892, 7.026, 3.772], [3.87, 3.996, 0.846], [7.845, 1.125, 9.095], [9.571, 7.17, 10.539], [7.061, 4.272, 0.766], [4.24, 2.875, 3.796], [3.616, 6.644, 9.935], [9.335, 6.999, 2.71], [9.267, 9.111, 7.676], [6.977, 1.055, 3.596], [6.105, 8.068, 1.533], [3.897, 10.475, 3.68], [5.454, 3.502, 8.951], [6.451, 5.365, 3.513]], "O": [[2.81, 2.85, 2.194], [1.426, 0.466, 10.512], [2.321, 8.994, 5.582], [9.364, 0.779, 10.489], [10.048, 5.688, 4.271], [8.118, 7.976, 1.235], [5.279, 9.678, 7.665], [2.002, 6.452, 3.302], [10.244, 7.725, 6.238], [8.153, 5.213, 2.243], [8.484, 2.006, 5.05], [4.691, 5.02, 4.603], [6.734, 0.071, 10.648], [5.803, 10.311, 4.867], [10.612, 7.889, 8.88], [10.574, 8.597, 3.264], [10.648, 0.597, 2.316], [7.571, 7.668, 6.93], [10.634, 10.577, 5.252], [7.934, 5.86, 10.001], [2.396, 5.336, 0.243], [4.412, 8.827, 2.542], [10.859, 10.611, 8.011], [5.735, 2.153, 5.074], [3.514, 1.388, 7.377], [5.191, 6.389, 2.224], [6.791, 4.602, 7.623], [7.669, 4.654, 5.059], [10.495, 9.108, 0.348], [0.093, 2.796, 0.472], [2.309, 7.147, 8.332], [8.006, 2.52, 2.237], [4.765, 7.513, 5.591], [8.136, 10.85, 7.308], [2.545, 10.053, 8.357], [9.397, 2.497, 8.236], [6.34, 1.919, 7.835], [1.725, 2.588, 8.903], [4.098, 10.685, 10.564], [8.146, 8.761, 9.537], [2.755, 0.762, 4.805], [5.215, 5.004, 10.488], [10.661, 6.24, 1.184], [4.917, 6.85, 8.206], [2.285, 10.503, 2.179], [7.598, 7.303, 4.207], [2.285, 8.088, 0.104], [5.526, 3.75, 2.193], [0.184, 3.237, 3.544], [7.49, 3.179, 10.009], [10.484, 5.143, 9.508], [9.468, 5.305, 7.163], [0.787, 1.913, 6.351], [1.32, 4.947, 6.532], [3.918, 4.192, 7.679], [4.315, 2.331, 10.377], [5.338, 8.06, 10.517], [7.997, 10.436, 2.61], [5.074, 0.998, 2.594], [2.601, 3.397, 4.982]], "Sn": [[2.284, 3.197, 7.027], [8.714, 4.372, 8.743], [3.006, 0.993, 9.339], [8.718, 6.408, 5.718]], "Zn": [[6.466, 8.6, 5.528], [7.11, 3.082, 6.192], [0.506, 8.613, 4.989], [9.618, 10.432, 3.644], [10.921, 1.773, 9.569], [0.551, 9.667, 1.911], [5.276, 0.994, 0.695], [1.576, 6.827, 1.426], [9.468, 1.819, 1.24], [5.557, 9.826, 9.557], [1.225, 1.88, 4.386], [0.523, 4.597, 0.157], [3.33, 9.465, 0.898]]}}, "run_times": ["r²SCAN response to a field in our DFT code, 4 runs (100 to 103 atoms): 30 to 47 s each on one H100."]}